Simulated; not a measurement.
{"formula": "ScNi15Al4", "space_group": "P4/mmm", "property": "relaxed structure and formation energy", "method": {"name": "r²SCAN", "program": "dft", "known_error": "On magnetic metals in our tests, it missed measured formation enthalpies by 0.08 eV per atom and volumes by 2% on average. Its competing phases and elements may have used any of our builds. Put on one zero, their energies agreed within 0.13 meV per atom in nine of ten, but about one magnetic run in fifty ended in another state."}, "notes": ["A learned potential took the relaxation's first steps, and DFT finished it. No distortion of lower symmetry was looked for, except any that an order of spins or orbitals brings, so the crystal may be unstable against one.", "The hull is built from a list of measured and predicted phases of these elements, in the same method. Most of those were relaxed by a learned potential and then loosely by DFT, which in a few left the potential's cell as it was.", "In our tests the cohesive energies of 22 transition metals missed by 0.4 eV per atom on average, and a compound carries its elements' errors in proportion.", "The states at the Fermi level are averaged over about 0.1 eV.", "A label such as Ni1 counts that element's sites, in the structure's order.", "The formation energy is relative to hcp Sc (ferromagnetic in r²SCAN, unlike the real metal; the moments lower that metal by about 40 meV per Sc atom), ferromagnetic fcc Ni and fcc Al.", "Our list of phases has no other structure of this formula, so none was compared."], "caution": "Some of these results are doubtful; see the notes after them.", "structure": {"cell": {"a": 3.566, "c": 17.681}, "sites": [["Sc", "1a", 0, 0, 0], ["Ni", "1c", 0.5, 0.5, 0], ["Ni", "2e", 0, 0.5, 0.5], ["Ni", "2h", 0.5, 0.5, 0.2051], ["Ni", "2h", 0.5, 0.5, 0.4016], ["Ni", "4i", 0, 0.5, 0.108], ["Ni", "4i", 0, 0.5, 0.303], ["Al", "2g", 0, 0, 0.2053], ["Al", "2g", 0, 0, 0.4016]], "relaxed_in": "r²SCAN", "before_relaxation": {"source": "a calculated one from the Alexandria database", "space_group": "P4/mmm", "cell": {"a": 3.602, "c": 17.896}, "sites": [["Sc", "1a", 0, 0, 0], ["Ni", "1c", 0.5, 0.5, 0], ["Ni", "2e", 0, 0.5, 0.5], ["Ni", "2h", 0.5, 0.5, 0.2052], ["Ni", "2h", 0.5, 0.5, 0.4022], ["Ni", "4i", 0, 0.5, 0.1083], ["Ni", "4i", 0, 0.5, 0.3036], ["Al", "2g", 0, 0, 0.2058], ["Al", "2g", 0, 0, 0.4018]]}}, "values": {"formation_energy_eV_per_atom": -0.411, "energy_above_hull_meV_per_atom": 8, "cohesive_energy_eV_per_atom": 4.82, "band_gap_eV": 0.0, "states_at_fermi_level_per_eV_per_atom": 0.55, "unenhanced_sommerfeld_coefficient_mJ_per_K2_per_mol_of_atoms": 1.3, "density_g_per_cm3": 7.63, "volume_Å3_per_atom": 11.24, "magnetic_order": "ferromagnetic", "kind_of_order_is_decided_in_this_method": false, "net_moment_μB_per_formula_unit": 4.13, "dimensions_of_bonding": 3, "is_polar": false, "nearest_neighbours_Å": {"Ni–Ni": 2.47, "Ni–Al": 2.48, "Sc–Ni": 2.52}, "neighbours": {"Sc": "12 Ni (4 at 2.52 and 8 at 2.61 Å) [cuboctahedron]", "Ni1": "4 Sc at 2.52 Å and 8 Ni at 2.61 Å [cuboctahedron]", "Ni2 and Ni4": "8 Ni at 2.49 to 2.52 Å and 4 Al at 2.49 to 2.52 Å [cuboctahedron]", "Ni3": "8 Ni (4 at 2.47 and 4 at 2.49 Å) and 4 Al at 2.52 Å [cuboctahedron]", "Ni5": "8 Ni (2 at 2.47, 4 at 2.52 and 2 at 2.61 Å), 2 Al at 2.48 Å and 2 Sc at 2.61 Å [cuboctahedron]", "Ni6": "4 Al (2 at 2.48 and 2 at 2.49 Å) and 8 Ni (4 at 2.49 and 4 at 2.52 Å) [cuboctahedron]", "Al1 and Al2": "12 Ni at 2.48 to 2.52 Å [cuboctahedron]"}, "shortest_distances_of_other_pairs_Å": {"Al–Al": 3.47, "Sc–Sc": 3.57, "Sc–Al": 3.63}, "lowest_mixture_of_other_formulas": [{"formula": "Ni3Al", "space_group": "Pm-3m", "share_of_atoms": 0.8, "formation_energy_eV_per_atom": -0.424, "structure_is_from": "the Materials Project"}, {"formula": "ScNi3", "space_group": "R-3m", "share_of_atoms": 0.2, "formation_energy_eV_per_atom": -0.401, "structure_is_by_analogy": true}], "energy_above_that_mixture_meV_per_atom": 8}, "notes_on_the_results": {"notes": ["The relaxed crystal is itself among the listed phases, one from Alexandria.", "The magnetic order is undecided, since the lowest states are too close to rank with confidence. DFT often gives a metal weak moments that the real one lacks, so this one's may not be real."]}, "run_times": {"relaxation_and_ground_state": ["The learned potential PET-OMat, first guess at the structure, which DFT may not use (20 atoms): 11 s on 4 vCPUs (AMD EPYC).", "r²SCAN single point, 25 runs (20 atoms): from 25 s (144 k-points, light settings) to 68 s (144 k-points, spin-polarised, light settings) on 4 vCPUs (Intel Xeon), summing to 23 min.", "r²SCAN single point, 8 runs (spin-polarised): from 14 s (20 atoms, 196 k-points, light settings) to 1.9 min (20 atoms, 968 k-points) on 16 vCPUs, summing to 8.6 min.", "r²SCAN relaxation, 3 runs (20 atoms, spin-polarised, 4 steps): from 54 s to 2.1 min (both of those: 968 k-points) on 16 vCPUs, summing to 4.0 min.", "r²SCAN single point, 21 runs (40 atoms, spin-polarised, light settings): from 1.8 min (81 k-points) to 21 min (72 k-points) on 16 vCPUs, summing to 3.1 h.", "r²SCAN single point with band energies (20 atoms, 968 k-points, bands at 124 k-points, spin-polarised): 73 s on 16 vCPUs (Intel Xeon).", "Together these used 55 vCPU-hours."]}}